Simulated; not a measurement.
{"material": "amorphous Sc₂O₃ on InAs", "family": "amorphous insulators on silicon, germanium and other cubic channels", "design": {"channel": "InAs", "host": "Sc", "guest": "Sc", "share": 0.1, "nitrogen": 0}, "what": "one periodic stack of amorphous Sc₂O₃ and InAs(001), with two interfaces", "formula": "In48Sc64As40O108", "method": "A stack is periodic, with two abrupt interfaces on InAs(001), and has no native oxide, interlayer, hydrogen or fixed charge. Both of the channel's faces end in In. The insulator has just enough extra anions to take the electrons of the faces' cut bonds. The insulator was melted and quenched between the faces by the learned potential PET-MAD, with every mass set to 25 u, under restraints that keep the channel whole, its back bonds free of anions, the anions apart and the film unpolarised. Then r²SCAN relaxed it for up to about eight steps at one k-point, with the channel's inner planes held, and lined up the two sides by the potentials at their atoms. The insulator's edges are medians over 6 cells of the glass alone, which PET-MAD quenched and r²SCAN relaxed. They are from PBE0 with 1/ε∞ of exact exchange, in one snapshot of PET-MAD's zero-point and 300 K vibrations. The channel's edges are HSE06's at r²SCAN's lattice, with the valence edge raised as spin–orbit coupling raises r²SCAN's. The code is our DFT code, but for the channel's lattice and spin–orbit shift and the glass's ε∞, which are VASP's.", "check_against_measurements": {"summary": "This method failed its check, against internal photoemission from one group on 12 channels and photoemission from seven groups on silicon. Between channels, a change in the insulator's conduction edge over the channel's valence edge was 0.68 eV off (root mean square), where 0.5 was allowed and predicting no change gives 0.70. A change of insulator was 0.69 eV off for electrons, against 0.64, and 0.87 for holes, against 0.92. Without silica, both were about twice as far off as predicting no change. Against internal photoemission, the conduction edges of insulators other than silica lay 0.5 eV too low on silicon, on average, and 0.5 eV too high on germanium. Barriers for holes were 0.7 eV too high on average, and Al₂O₃'s and HfO₂'s on silicon 0.9 to 2.3 eV too high. Nine of the alloy channels weren't compared, SiGe among them. The channel's gap, which the barrier for electrons subtracts, is unchecked, as are the density, the permittivity and the bonds.", "properties": {}}, "caveats": ["The potential feels no long-range field, and it sets where the ions near the interface end up, and so the interface's dipole. Melting eight pairs again in r²SCAN moved their mean barriers by up to 0.7 eV, and the standard errors leave that out.", "A stack has a gap if r²SCAN gives it over 0.3 eV at its one k-point. The others are averaged in, and the mean is unsound if they are the majority.", "By our own rule, a cell is partly crystallised if its cations' strongest Bragg peak is over half a perfect crystal's. Glassy ones have 0.15 to 0.4 of it, and some lie between.", "The hybrid's gaps of these glasses can miss those of real films by about 2 eV either way. Silica's is 9.9 eV against a measured 8.9 (Afanas'ev and Stesmans, 2000)."], "this_stack": {"electron_barrier_ev": 3.188, "hole_barrier_ev": 2.353, "r2scan_gap_at_one_k_point_ev": 1.175}, "mean_of_all_stacks": {"electron_barrier_ev": 3.276, "hole_barrier_ev": 2.265, "percent_with_a_gap": 100.0}, "partly_crystallised": false, "strongest_bragg_peak_of_the_cations": 0.19, "mean_atom_of_the_channel_faces": {"bonds_to_insulator_anions": 2.25, "bonds_to_insulator_cations": 0.312, "bonds_along_the_face": 0.0, "share_with_under_four_bonds": 0.062}, "largest_force_left_ev_angstrom": 0.113, "quench_ps": 13.8, "structure_from_learned_potential": {"lattice_angstrom": [[12.219, 0.0, 0.0], [0.0, 12.219, 0.0], [0.0, 0.0, 32.791]], "sites_fractional": [["In", 0.9804, 0.0016, 0.4653], ["In", 0.2724, 0.2627, 0.4542], ["In", 0.0543, 0.5087, 0.4866], ["In", 0.2392, 0.7608, 0.4647], ["In", 0.5432, 0.0565, 0.4697], ["In", 0.7737, 0.2778, 0.4576], ["In", 0.4783, 0.4974, 0.4718], ["In", 0.7942, 0.763, 0.4742], ["As", 0.1291, 0.3928, 0.4205], ["As", 0.3929, 0.1258, 0.4145], ["As", 0.1233, 0.8919, 0.4203], ["As", 0.3778, 0.6369, 0.4212], ["As", 0.6265, 0.3963, 0.4184], ["As", 0.8797, 0.1329, 0.4149], ["As", 0.6375, 0.8824, 0.4304], ["As", 0.8976, 0.6215, 0.4266], ["In", 0.0088, 0.2608, 0.372], ["In", 0.256, 0.005, 0.3715], ["In", 0.0015, 0.7509, 0.3743], ["In", 0.2577, 0.5109, 0.3723], ["In", 0.5128, 0.2625, 0.3709], ["In", 0.7495, 0.9998, 0.3734], ["In", 0.5087, 0.7602, 0.3757], ["In", 0.7626, 0.5147, 0.3742], ["As", 0.125, 0.125, 0.326], ["As", 0.375, 0.375, 0.326], ["As", 0.125, 0.625, 0.326], ["As", 0.375, 0.875, 0.326], ["As", 0.625, 0.125, 0.326], ["As", 0.875, 0.375, 0.326], ["As", 0.625, 0.625, 0.326], ["As", 0.875, 0.875, 0.326], ["In", 0.0, 0.0, 0.2795], ["In", 0.25, 0.25, 0.2795], ["In", 0.0, 0.5, 0.2795], ["In", 0.25, 0.75, 0.2795], ["In", 0.5, 0.0, 0.2795], ["In", 0.75, 0.25, 0.2795], ["In", 0.5, 0.5, 0.2795], ["In", 0.75, 0.75, 0.2795], ["As", 0.125, 0.375, 0.2329], ["As", 0.375, 0.125, 0.2329], ["As", 0.125, 0.875, 0.2329], ["As", 0.375, 0.625, 0.2329], ["As", 0.625, 0.375, 0.2329], ["As", 0.875, 0.125, 0.2329], ["As", 0.625, 0.875, 0.2329], ["As", 0.875, 0.625, 0.2329], ["In", 0.0, 0.25, 0.1863], ["In", 0.25, 0.0, 0.1863], ["In", 0.0, 0.75, 0.1863], ["In", 0.25, 0.5, 0.1863], ["In", 0.5, 0.25, 0.1863], ["In", 0.75, 0.0, 0.1863], ["In", 0.5, 0.75, 0.1863], ["In", 0.75, 0.5, 0.1863], ["As", 0.125, 0.125, 0.1397], ["As", 0.375, 0.375, 0.1397], ["As", 0.125, 0.625, 0.1397], ["As", 0.375, 0.875, 0.1397], ["As", 0.625, 0.125, 0.1397], ["As", 0.875, 0.375, 0.1397], ["As", 0.625, 0.625, 0.1397], ["As", 0.875, 0.875, 0.1397], ["In", 0.0073, 0.9897, 0.092], ["In", 0.2565, 0.2464, 0.0945], ["In", 0.9995, 0.5037, 0.0935], ["In", 0.2533, 0.7485, 0.0933], ["In", 0.5001, 0.0032, 0.091], ["In", 0.7398, 0.255, 0.0933], ["In", 0.5066, 0.4979, 0.0894], ["In", 0.7529, 0.749, 0.0901], ["As", 0.133, 0.3797, 0.0504], ["As", 0.3868, 0.1436, 0.0455], ["As", 0.1478, 0.8799, 0.0439], ["As", 0.3802, 0.6316, 0.044], ["As", 0.6258, 0.3669, 0.0349], ["As", 0.865, 0.1195, 0.0521], ["As", 0.6284, 0.8772, 0.0431], ["As", 0.8935, 0.629, 0.0385], ["In", 0.017, 0.2276, 0.016], ["In", 0.2691, 0.0216, 0.9939], ["In", 0.0488, 0.7451, 0.9935], ["In", 0.2443, 0.5118, 0.0013], ["In", 0.4622, 0.2772, 0.9783], ["In", 0.7373, 0.0246, 0.9983], ["In", 0.4845, 0.7728, 0.9957], ["In", 0.8169, 0.4442, 0.0066], ["O", 0.8128, 0.2547, 0.6713], ["O", 0.4899, 0.0533, 0.6395], ["Sc", 0.2294, 0.868, 0.7632], ["Sc", 0.1851, 0.2311, 0.6304], ["O", 0.4939, 0.5103, 0.6248], ["O", 0.9567, 0.1056, 0.8117], ["Sc", 0.1239, 0.351, 0.7529], ["O", 0.5514, 0.936, 0.5712], ["O", 0.2132, 0.7607, 0.8799], ["Sc", 0.3376, 0.6008, 0.7484], ["O", 0.5426, 0.6527, 0.6925], ["O", 0.3732, 0.1416, 0.9527], ["O", 0.8942, 0.6519, 0.6131], ["O", 0.0277, 0.0028, 0.8783], ["O", 0.136, 0.0133, 0.7309], ["O", 0.493, 0.795, 0.8525], ["O", 0.2103, 0.0951, 0.8458], ["Sc", 0.4378, 0.3364, 0.6195], ["O", 0.8713, 0.9026, 0.4968], ["O", 0.8477, 0.8197, 0.5759], ["Sc", 0.7876, 0.3425, 0.8348], ["Sc", 0.7585, 0.3885, 0.6283], ["Sc", 0.9717, 0.7023, 0.5587], ["O", 0.2681, 0.6255, 0.8043], ["O", 0.5594, 0.6963, 0.5791], ["Sc", 0.7973, 0.4667, 0.5357], ["O", 0.499, 0.3406, 0.9184], ["O", 0.7845, 0.3233, 0.5704], ["Sc", 0.0438, 0.4331, 0.8426], ["O", 0.3432, 0.2745, 0.8685], ["O", 0.7731, 0.7264, 0.8905], ["O", 0.8956, 0.3448, 0.4973], ["Sc", 0.9894, 0.0858, 0.7517], ["O", 0.6291, 0.8558, 0.7184], ["Sc", 0.2981, 0.0958, 0.7242], ["Sc", 0.2428, 0.4603, 0.6715], ["Sc", 0.9781, 0.3062, 0.6786], ["O", 0.1275, 0.7425, 0.7471], ["O", 0.7096, 0.5211, 0.5838], ["O", 0.0297, 0.1608, 0.6452], ["Sc", 0.893, 0.5197, 0.7641], ["Sc", 0.7504, 0.0728, 0.8142], ["O", 0.8025, 0.978, 0.8622], ["Sc", 0.7318, 0.6883, 0.5839], ["O", 0.9488, 0.3069, 0.8709], ["Sc", 0.3384, 0.9557, 0.6473], ["O", 0.2574, 0.3935, 0.6147], ["Sc", 0.9219, 0.9578, 0.5575], ["Sc", 0.5688, 0.4682, 0.6827], ["O", 0.3347, 0.9469, 0.5837], ["O", 0.9301, 0.4196, 0.6307], ["O", 0.5964, 0.3166, 0.6458], ["Sc", 0.9343, 0.5591, 0.6669], ["O", 0.5685, 0.2017, 0.5746], ["Sc", 0.0735, 0.4627, 0.5926], ["O", 0.4471, 0.1753, 0.7127], ["Sc", 0.8647, 0.0958, 0.6424], ["O", 0.6191, 0.1065, 0.9597], ["O", 0.8372, 0.8345, 0.6992], ["O", 0.2108, 0.9891, 0.926], ["O", 0.425, 0.0491, 0.8805], ["O", 0.0931, 0.2969, 0.5792], ["O", 0.7973, 0.6542, 0.5252], ["Sc", 0.7551, 0.2812, 0.7336], ["O", 0.3267, 0.3964, 0.9659], ["O", 0.6321, 0.3938, 0.8425], ["O", 0.4636, 0.8325, 0.649], ["O", 0.1309, 0.2968, 0.8162], ["Sc", 0.4871, 0.0151, 0.9381], ["O", 0.1262, 0.6831, 0.5864], ["O", 0.2545, 0.4553, 0.7355], ["Sc", 0.5887, 0.415, 0.7834], ["O", 0.9688, 0.5226, 0.5445], ["O", 0.4378, 0.3841, 0.5618], ["O", 0.1871, 0.4754, 0.5422], ["O", 0.4465, 0.1239, 0.5148], ["O", 0.1087, 0.1921, 0.9139], ["Sc", 0.8877, 0.8121, 0.6392], ["O", 0.9321, 0.6799, 0.7894], ["Sc", 0.0521, 0.0155, 0.9394], ["Sc", 0.7038, 0.7127, 0.6942], ["O", 0.9624, 0.9561, 0.6262], ["Sc", 0.7173, 0.0639, 0.9077], ["Sc", 0.5389, 0.5274, 0.5639], ["O", 0.4065, 0.917, 0.976], ["O", 0.4674, 0.4962, 0.7562], ["O", 0.5926, 0.0295, 0.8059], ["O", 0.1355, 0.4345, 0.9002], ["Sc", 0.4409, 0.661, 0.64], ["Sc", 0.0241, 0.2449, 0.5266], ["Sc", 0.8917, 0.6573, 0.8506], ["Sc", 0.278, 0.133, 0.9025], ["O", 0.4007, 0.3883, 0.679], ["O", 0.687, 0.1876, 0.8679], ["O", 0.4189, 0.5866, 0.524], ["Sc", 0.1063, 0.6511, 0.799], ["O", 0.1418, 0.6523, 0.4978], ["Sc", 0.5281, 0.141, 0.7668], ["O", 0.9152, 0.0415, 0.6999], ["Sc", 0.8677, 0.8612, 0.9069], ["O", 0.3077, 0.8764, 0.8212], ["O", 0.9576, 0.4453, 0.7137], ["O", 0.5988, 0.3389, 0.728], ["Sc", 0.4539, 0.9562, 0.8317], ["Sc", 0.4463, 0.0809, 0.575], ["O", 0.9904, 0.09, 0.5202], ["Sc", 0.7211, 0.1818, 0.5563], ["Sc", 0.54, 0.2726, 0.8661], ["Sc", 0.1972, 0.8445, 0.5755], ["O", 0.325, 0.5676, 0.8882], ["O", 0.9548, 0.8026, 0.8616], ["O", 0.8398, 0.0123, 0.9447], ["O", 0.0984, 0.8964, 0.8054], ["Sc", 0.955, 0.7575, 0.7317], ["O", 0.8787, 0.4868, 0.8326], ["O", 0.9944, 0.8512, 0.9483], ["O", 0.6676, 0.1253, 0.7281], ["O", 0.9954, 0.2427, 0.738], ["O", 0.8485, 0.6328, 0.7182], ["O", 0.1862, 0.8724, 0.6404], ["O", 0.4766, 0.2807, 0.797], ["O", 0.1468, 0.3233, 0.681], ["Sc", 0.1633, 0.6989, 0.6497], ["O", 0.1039, 0.5409, 0.6488], ["O", 0.2611, 0.2438, 0.7534], ["O", 0.3027, 0.6277, 0.6777], ["O", 0.7224, 0.5079, 0.6698], ["O", 0.6616, 0.1857, 0.4959], ["O", 0.3489, 0.9393, 0.7113], ["O", 0.7655, 0.2258, 0.7916], ["Sc", 0.472, 0.8189, 0.713], ["Sc", 0.0852, 0.0095, 0.6674], ["Sc", 0.6029, 0.9218, 0.6289], ["O", 0.7084, 0.0302, 0.6571], ["Sc", 0.6091, 0.7745, 0.8967], ["O", 0.1462, 0.6209, 0.965], ["O", 0.6138, 0.4383, 0.5149], ["Sc", 0.178, 0.917, 0.8608], ["O", 0.0613, 0.4928, 0.784], ["Sc", 0.269, 0.3349, 0.5515], ["Sc", 0.0296, 0.3283, 0.924], ["O", 0.2382, 0.0903, 0.6622], ["O", 0.8398, 0.9681, 0.7741], ["O", 0.3324, 0.7103, 0.5956], ["O", 0.3791, 0.0741, 0.7844], ["O", 0.3929, 0.3492, 0.4863], ["O", 0.3318, 0.207, 0.5935], ["O", 0.3009, 0.7936, 0.5239], ["Sc", 0.3929, 0.3433, 0.7361], ["Sc", 0.9485, 0.9385, 0.8265], ["O", 0.0124, 0.7299, 0.674], ["O", 0.9298, 0.3461, 0.9742], ["O", 0.1007, 0.0967, 0.9906], ["O", 0.7564, 0.4265, 0.7709], ["O", 0.0527, 0.601, 0.8579], ["Sc", 0.0562, 0.168, 0.8523], ["Sc", 0.5197, 0.2842, 0.5216], ["Sc", 0.2641, 0.6232, 0.5442], ["Sc", 0.5869, 0.1603, 0.6731], ["Sc", 0.7577, 0.9713, 0.7186], ["Sc", 0.3417, 0.4117, 0.9056], ["O", 0.5479, 0.7117, 0.944], ["O", 0.1782, 0.2517, 0.5069], ["O", 0.617, 0.9328, 0.9111], ["O", 0.0546, 0.8601, 0.5498], ["Sc", 0.3453, 0.7164, 0.848], ["O", 0.7105, 0.7798, 0.6382], ["Sc", 0.294, 0.2084, 0.8137], ["O", 0.8203, 0.0792, 0.5823], ["Sc", 0.1711, 0.6114, 0.903], ["Sc", 0.4402, 0.8108, 0.5631], ["O", 0.3733, 0.7591, 0.7537]]}, "structure_after_r2scan": {"lattice_angstrom": [[12.219, 0.0, 0.0], [0.0, 12.219, 0.0], [0.0, 0.0, 32.791]], "sites_fractional": [["In", 0.9657, 0.9835, 0.4674], ["In", 0.2595, 0.2471, 0.454], ["In", 0.0342, 0.4868, 0.4882], ["In", 0.225, 0.7408, 0.4643], ["In", 0.5268, 0.0441, 0.4686], ["In", 0.7614, 0.2633, 0.4572], ["In", 0.465, 0.4823, 0.472], ["In", 0.778, 0.7457, 0.4753], ["As", 0.1207, 0.3835, 0.4211], ["As", 0.3845, 0.1169, 0.413], ["As", 0.1152, 0.8823, 0.4217], ["As", 0.3726, 0.6278, 0.4213], ["As", 0.6214, 0.3906, 0.4186], ["As", 0.8748, 0.1217, 0.4157], ["As", 0.6271, 0.8724, 0.4305], ["As", 0.8904, 0.6124, 0.4269], ["In", 0.0028, 0.2538, 0.3729], ["In", 0.2468, 0.9958, 0.3718], ["In", 0.9949, 0.7443, 0.3752], ["In", 0.2503, 0.5028, 0.3733], ["In", 0.5067, 0.2569, 0.3717], ["In", 0.7425, 0.9923, 0.3741], ["In", 0.5026, 0.7541, 0.3759], ["In", 0.7574, 0.5086, 0.3744], ["As", 0.125, 0.125, 0.326], ["As", 0.375, 0.375, 0.326], ["As", 0.125, 0.625, 0.326], ["As", 0.375, 0.875, 0.326], ["As", 0.625, 0.125, 0.326], ["As", 0.875, 0.375, 0.326], ["As", 0.625, 0.625, 0.326], ["As", 0.875, 0.875, 0.326], ["In", 0.0, 0.0, 0.2795], ["In", 0.25, 0.25, 0.2795], ["In", 0.0, 0.5, 0.2795], ["In", 0.25, 0.75, 0.2795], ["In", 0.5, 0.0, 0.2795], ["In", 0.75, 0.25, 0.2795], ["In", 0.5, 0.5, 0.2795], ["In", 0.75, 0.75, 0.2795], ["As", 0.125, 0.375, 0.2329], ["As", 0.375, 0.125, 0.2329], ["As", 0.125, 0.875, 0.2329], ["As", 0.375, 0.625, 0.2329], ["As", 0.625, 0.375, 0.2329], ["As", 0.875, 0.125, 0.2329], ["As", 0.625, 0.875, 0.2329], ["As", 0.875, 0.625, 0.2329], ["In", 0.0, 0.25, 0.1863], ["In", 0.25, 0.0, 0.1863], ["In", 0.0, 0.75, 0.1863], ["In", 0.25, 0.5, 0.1863], ["In", 0.5, 0.25, 0.1863], ["In", 0.75, 0.0, 0.1863], ["In", 0.5, 0.75, 0.1863], ["In", 0.75, 0.5, 0.1863], ["As", 0.125, 0.125, 0.1397], ["As", 0.375, 0.375, 0.1397], ["As", 0.125, 0.625, 0.1397], ["As", 0.375, 0.875, 0.1397], ["As", 0.625, 0.125, 0.1397], ["As", 0.875, 0.375, 0.1397], ["As", 0.625, 0.625, 0.1397], ["As", 0.875, 0.875, 0.1397], ["In", 0.007, 0.9888, 0.0919], ["In", 0.257, 0.246, 0.0948], ["In", 0.9987, 0.503, 0.0936], ["In", 0.2537, 0.7466, 0.093], ["In", 0.5022, 0.0013, 0.0909], ["In", 0.7402, 0.2544, 0.0932], ["In", 0.5092, 0.4939, 0.0891], ["In", 0.753, 0.7468, 0.0902], ["As", 0.1283, 0.3742, 0.0511], ["As", 0.3827, 0.1379, 0.0456], ["As", 0.1415, 0.8732, 0.0438], ["As", 0.3763, 0.6241, 0.0445], ["As", 0.6202, 0.3588, 0.0353], ["As", 0.8608, 0.114, 0.0522], ["As", 0.6261, 0.8721, 0.0428], ["As", 0.8873, 0.6225, 0.0388], ["In", 0.0137, 0.2215, 0.0166], ["In", 0.2602, 0.0131, 0.9946], ["In", 0.0396, 0.7356, 0.9944], ["In", 0.2363, 0.5062, 0.0019], ["In", 0.4423, 0.2676, 0.9789], ["In", 0.7319, 0.0203, 0.9979], ["In", 0.4771, 0.7672, 0.9969], ["In", 0.8121, 0.4344, 0.0074], ["O", 0.785, 0.2282, 0.6692], ["O", 0.4655, 0.0297, 0.6393], ["Sc", 0.2122, 0.8515, 0.7627], ["Sc", 0.1595, 0.208, 0.6309], ["O", 0.4688, 0.4902, 0.6245], ["O", 0.9526, 0.0872, 0.8112], ["Sc", 0.0997, 0.3225, 0.7541], ["O", 0.5291, 0.9127, 0.5718], ["O", 0.1771, 0.7436, 0.8754], ["Sc", 0.2842, 0.5825, 0.7552], ["O", 0.522, 0.6289, 0.6927], ["O", 0.3559, 0.1284, 0.954], ["O", 0.8675, 0.6304, 0.6148], ["O", 0.0074, 0.9836, 0.8801], ["O", 0.1122, 0.9897, 0.7309], ["O", 0.4726, 0.7841, 0.8545], ["O", 0.1952, 0.0786, 0.8472], ["Sc", 0.408, 0.32, 0.6211], ["O", 0.853, 0.886, 0.4974], ["O", 0.823, 0.7979, 0.5769], ["Sc", 0.7562, 0.3299, 0.8333], ["Sc", 0.7339, 0.3573, 0.6265], ["Sc", 0.9465, 0.6802, 0.5607], ["O", 0.2229, 0.6176, 0.81], ["O", 0.5359, 0.6746, 0.5803], ["Sc", 0.7733, 0.448, 0.536], ["O", 0.4803, 0.3205, 0.9196], ["O", 0.7603, 0.3005, 0.5676], ["Sc", 0.0216, 0.4209, 0.8404], ["O", 0.3251, 0.2616, 0.8691], ["O", 0.7574, 0.7179, 0.892], ["O", 0.8853, 0.3299, 0.4969], ["Sc", 0.966, 0.0637, 0.7506], ["O", 0.6022, 0.8362, 0.7205], ["Sc", 0.2758, 0.0768, 0.7234], ["Sc", 0.2136, 0.4419, 0.6722], ["Sc", 0.9511, 0.2799, 0.6783], ["O", 0.1048, 0.7281, 0.7514], ["O", 0.6867, 0.4995, 0.5841], ["O", 0.0059, 0.136, 0.6447], ["Sc", 0.8657, 0.499, 0.7657], ["Sc", 0.7258, 0.0622, 0.8144], ["O", 0.7875, 0.9646, 0.8618], ["Sc", 0.7074, 0.6679, 0.5852], ["O", 0.9398, 0.2941, 0.8717], ["Sc", 0.3153, 0.933, 0.6474], ["O", 0.2339, 0.3755, 0.6152], ["Sc", 0.9001, 0.9352, 0.5591], ["Sc", 0.5482, 0.4501, 0.6803], ["O", 0.3135, 0.9248, 0.584], ["O", 0.9049, 0.3924, 0.6292], ["O", 0.5685, 0.2948, 0.6459], ["Sc", 0.8929, 0.528, 0.6671], ["O", 0.5526, 0.1744, 0.5738], ["Sc", 0.0478, 0.4423, 0.5938], ["O", 0.4242, 0.1559, 0.7112], ["Sc", 0.839, 0.0726, 0.6425], ["O", 0.6114, 0.0965, 0.9596], ["O", 0.8127, 0.8143, 0.7026], ["O", 0.1961, 0.9742, 0.925], ["O", 0.4171, 0.0472, 0.8804], ["O", 0.0736, 0.275, 0.5791], ["O", 0.7724, 0.6347, 0.5255], ["Sc", 0.7283, 0.2775, 0.7332], ["O", 0.3119, 0.3879, 0.9662], ["O", 0.6001, 0.3731, 0.8437], ["O", 0.4388, 0.809, 0.6505], ["O", 0.1204, 0.278, 0.8177], ["Sc", 0.4775, 0.0081, 0.9384], ["O", 0.103, 0.657, 0.586], ["O", 0.2206, 0.4348, 0.7355], ["Sc", 0.5512, 0.4042, 0.7861], ["O", 0.9459, 0.5058, 0.5455], ["O", 0.4156, 0.3603, 0.5621], ["O", 0.1619, 0.4531, 0.5418], ["O", 0.4274, 0.1048, 0.5144], ["O", 0.0957, 0.1771, 0.9147], ["Sc", 0.8621, 0.7907, 0.6412], ["O", 0.9114, 0.6612, 0.7915], ["Sc", 0.0374, 0.0046, 0.9406], ["Sc", 0.68, 0.6986, 0.6973], ["O", 0.9378, 0.9325, 0.6267], ["Sc", 0.7068, 0.0512, 0.9075], ["Sc", 0.5162, 0.5065, 0.5645], ["O", 0.398, 0.9096, 0.9768], ["O", 0.4183, 0.4808, 0.7659], ["O", 0.5713, 0.0154, 0.8053], ["O", 0.1341, 0.4197, 0.901], ["Sc", 0.412, 0.6398, 0.6407], ["Sc", 0.0076, 0.2251, 0.526], ["Sc", 0.8628, 0.6352, 0.8522], ["Sc", 0.263, 0.1223, 0.9029], ["O", 0.3747, 0.3764, 0.68], ["O", 0.6703, 0.1702, 0.8662], ["O", 0.3974, 0.5652, 0.5243], ["Sc", 0.0731, 0.6992, 0.8158], ["O", 0.1291, 0.6284, 0.4956], ["Sc", 0.5024, 0.1239, 0.7654], ["O", 0.8891, 0.0184, 0.6994], ["Sc", 0.8606, 0.848, 0.906], ["O", 0.289, 0.8635, 0.8234], ["O", 0.8967, 0.4086, 0.7132], ["O", 0.5666, 0.3362, 0.7296], ["Sc", 0.4349, 0.9436, 0.8324], ["Sc", 0.4253, 0.0595, 0.5749], ["O", 0.9704, 0.0704, 0.5224], ["Sc", 0.7023, 0.1565, 0.5538], ["Sc", 0.513, 0.2485, 0.8676], ["Sc", 0.1765, 0.8218, 0.5754], ["O", 0.309, 0.5615, 0.8895], ["O", 0.939, 0.7816, 0.8584], ["O", 0.8324, 0.0024, 0.9445], ["O", 0.08, 0.8716, 0.8085], ["Sc", 0.9358, 0.7325, 0.7324], ["O", 0.8491, 0.4715, 0.835], ["O", 0.9833, 0.8375, 0.9487], ["O", 0.643, 0.1152, 0.7279], ["O", 0.9784, 0.2171, 0.7362], ["O", 0.8236, 0.6115, 0.719], ["O", 0.163, 0.8505, 0.6398], ["O", 0.4499, 0.2597, 0.7969], ["O", 0.1189, 0.3035, 0.6797], ["Sc", 0.134, 0.6764, 0.649], ["O", 0.0709, 0.5186, 0.6504], ["O", 0.241, 0.2231, 0.7529], ["O", 0.2722, 0.6093, 0.6767], ["O", 0.7052, 0.478, 0.6679], ["O", 0.6444, 0.1698, 0.4935], ["O", 0.3255, 0.9158, 0.7125], ["O", 0.7529, 0.2121, 0.7895], ["Sc", 0.4459, 0.7917, 0.7145], ["Sc", 0.0615, 0.9848, 0.6671], ["Sc", 0.5774, 0.8982, 0.6298], ["O", 0.6833, 0.0057, 0.6587], ["Sc", 0.5929, 0.7644, 0.8973], ["O", 0.1349, 0.6111, 0.9657], ["O", 0.5945, 0.4198, 0.5155], ["Sc", 0.162, 0.9099, 0.8634], ["O", 0.0181, 0.4479, 0.7817], ["Sc", 0.2452, 0.3128, 0.5531], ["Sc", 0.0222, 0.3171, 0.9237], ["O", 0.2145, 0.0673, 0.6625], ["O", 0.8186, 0.9598, 0.7752], ["O", 0.3085, 0.6901, 0.5952], ["O", 0.3566, 0.0535, 0.7838], ["O", 0.3857, 0.3312, 0.483], ["O", 0.3093, 0.1868, 0.5947], ["O", 0.2793, 0.7726, 0.524], ["Sc", 0.3663, 0.3314, 0.7367], ["Sc", 0.9274, 0.9281, 0.8267], ["O", 0.9887, 0.7151, 0.6748], ["O", 0.9279, 0.3382, 0.9751], ["O", 0.0927, 0.0875, 0.9911], ["O", 0.7223, 0.4135, 0.7749], ["O", 0.0222, 0.5809, 0.8623], ["Sc", 0.0421, 0.1575, 0.8525], ["Sc", 0.5014, 0.2655, 0.5219], ["Sc", 0.2411, 0.6005, 0.5437], ["Sc", 0.5635, 0.1379, 0.6721], ["Sc", 0.734, 0.9546, 0.7195], ["Sc", 0.3192, 0.402, 0.9052], ["O", 0.5342, 0.7027, 0.9451], ["O", 0.1628, 0.2313, 0.5063], ["O", 0.6034, 0.9224, 0.9116], ["O", 0.0312, 0.8351, 0.5509], ["Sc", 0.3227, 0.7031, 0.8483], ["O", 0.6867, 0.7589, 0.64], ["Sc", 0.2772, 0.1925, 0.8135], ["O", 0.796, 0.0549, 0.5828], ["Sc", 0.1509, 0.5948, 0.9035], ["Sc", 0.4181, 0.7884, 0.5628], ["O", 0.3462, 0.7353, 0.7564]]}, "definitions": "The barrier for holes is the channel's valence edge less the insulator's, and that for electrons is the insulator's conduction edge less the channel's. By our own rule, the glass's valence edge passes over one filled level for every 20 anions, which in oxides usually puts it 0.2 to 0.7 eV under the highest, and with nitrogen can put it further. Its conduction edge passes over up to as many empty levels that are spread over fewer than ten atoms.", "run_times": ["r²SCAN and HSE06 on the channel's crystal in our DFT code (8 atoms): 52 s on 16 vCPUs (AMD EPYC).", "melt, quench and vibrations of the glass with PET-MAD, 6 runs (105 atoms): 959 to 2,937 s each on 4 vCPUs (AMD EPYC, Intel Xeon).", "r²SCAN relaxation of the glass in our DFT code, 6 runs (105 atoms): 75 to 466 s each on 16 vCPUs (AMD EPYC, Intel Xeon).", "levels of the glass in our DFT code, once with HSE06 and twice with dielectric-dependent PBE0, 6 runs (105 atoms): 253 to 497 s each on 16 vCPUs (AMD EPYC).", "melt and quench of the insulator on the channel with PET-MAD, 10 runs (260 atoms): 1,104 to 1,432 s each on 16 vCPUs (AMD EPYC).", "r²SCAN relaxation of the stack in our DFT code, 10 runs (260 atoms): 466 to 978 s each on 16 vCPUs (Intel Xeon)."]}